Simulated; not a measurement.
{"formula": "SmBO3", "space_group": "P-1", "property": "phonon spectrum", "method": {"name": "harmonic phonons by finite displacements in r²SCAN", "program": "Our DFT code for the forces and phonopy 4.13 for the interpolation, with our own scripts for the force constants and sums", "known_error": "In our tests of r²SCAN on insulators without moments, the highest optical frequency at Γ, without any longitudinal shift, was typically 1.3% from the measured one (91 crystals) and the entropy at 298 K 1.2% (62), with nine in ten within about 6 and 4%, but one soft polar mode was 30% too low."}, "notes": ["The force constants are from frozen waves at 8 distinct wavevectors, on a superlattice that is at least 12 Å across.", "The LO–TO splitting is from Born charges and ε∞ found by perturbation theory in our DFT code with r²SCAN.", "The optical frequencies at Γ are without the shift of the longitudinal modes.", "The sums over the modes are given whether or not the crystal survives to each temperature, and leave out anharmonicity and thermal expansion.", "The sums also lack the part of the 4f electrons that are held in the core.", "An instability between the calculated wavevectors could be missed, as could a weak one to a uniform strain.", "The Debye temperature is that of a Debye spectrum with the same mean frequency, and can lie far from the usual one, which rests on the sound waves.", "The dispersion's lines are in the reciprocal axes of the conventional cell, and run from Γ up to the wave that doubles the primitive cell. A point with * is interpolated, which is least sure for the lowest branches, and can make a real mode imaginary. At ζ = 0 the longitudinal modes have their shift for that direction.", "Wavevectors q are in the reciprocal axes of the conventional cell.", "Our tests of these vibrations against measurement had no crystal with a partly filled 4f shell in the core.", "The remaining notes are on the crystal's structure and ground state.", "A measured crystal that otherwise matches it is reported with a distortion to a lower symmetry, which the calculated one lacks.", "A real form can lie above another if it is made at high pressure or temperature. DFT can also misrank two forms, as r²SCAN puts rutile above anatase, and hcp Co above bcc.", "Sm is calculated as trivalent, with its 4f electrons held in the core, so their moment and levels are left out. Its PAW file is pslibrary's, regenerated with an added f projector that was set by agreement with VASP.", "Sm's empty 4f level may really lie below the conduction band, and narrow the gap.", "The gap in r²SCAN is usually too narrow, unless a real 4f level lies inside it."], "caution": "The crystal's structure or ground state is in some doubt; see the notes after the results.", "values": {"has_imaginary_modes": false, "highest_frequency_cm-1": 1462, "optical_frequencies_at_gamma_cm-1": [78, 86, 95, 109, 114, 120, 123, 150, 150, 154, 167, 174, 198, 207, 209, 225, 228, 236, 252, 275, 276, 285, 286, 292, 301, 304, 324, 326, 340, 350, 367, 375, 400, 559, 573, 578, 584, 643, 657, 667, 671, 720, 728, 734, 740, 941, 947, 949, 954, 1176, 1179, 1194, 1194, 1328, 1333, 1338, 1347], "highest_longitudinal_frequency_at_gamma_cm-1": 1462, "frequencies_at_zone_boundary_cm-1": {"q = (0, 0, 1/2)": [42, 70, 71, 87, 102, 112, 126, 130, 134, 141, 148, 150, 178, 178, 187, 195, 203, 206, 236, 237, 261, 267, 268, 271, 282, 289, 297, 307, 314, 326, 339, 350, 354, 359, 382, 415, 562, 569, 577, 580, 644, 652, 657, 661, 726, 728, 739, 748, 946, 946, 948, 956, 1176, 1201, 1202, 1206, 1324, 1335, 1354, 1407], "q = (0, 1/2, 0)": [48, 52, 70, 82, 108, 119, 133, 134, 138, 142, 148, 150, 159, 164, 187, 198, 203, 217, 238, 241, 249, 253, 257, 258, 285, 298, 301, 306, 319, 328, 334, 350, 355, 366, 399, 405, 565, 568, 578, 581, 635, 641, 665, 668, 731, 732, 741, 742, 942, 942, 953, 955, 1174, 1200, 1205, 1219, 1330, 1343, 1343, 1390], "q = (1/2, 0, 1/2)": [57, 86, 95, 100, 107, 107, 122, 134, 144, 147, 156, 165, 171, 175, 178, 199, 203, 210, 215, 250, 255, 258, 268, 286, 294, 295, 311, 317, 321, 322, 341, 343, 351, 351, 378, 407, 561, 570, 576, 576, 640, 641, 650, 662, 722, 732, 735, 748, 945, 948, 956, 957, 1176, 1200, 1205, 1213, 1315, 1333, 1362, 1432], "q = (1/2, 0, 0)": [70, 74, 79, 83, 110, 113, 120, 124, 140, 141, 142, 147, 159, 162, 190, 199, 209, 218, 228, 241, 251, 255, 261, 272, 284, 295, 301, 303, 312, 322, 333, 346, 350, 372, 393, 396, 562, 573, 574, 582, 639, 649, 661, 671, 729, 730, 746, 750, 942, 943, 956, 957, 1184, 1191, 1204, 1204, 1323, 1330, 1366, 1366], "q = (1/2, 1/2, 0)": [74, 83, 93, 96, 102, 107, 122, 129, 141, 142, 166, 167, 174, 180, 201, 202, 204, 208, 217, 238, 255, 256, 265, 272, 279, 283, 309, 311, 323, 329, 339, 352, 359, 362, 384, 399, 567, 567, 575, 581, 625, 634, 662, 666, 725, 727, 740, 746, 942, 945, 954, 960, 1181, 1198, 1207, 1208, 1325, 1334, 1384, 1398], "q = (1/2, 1/2, 1/2)": [78, 84, 98, 99, 117, 119, 128, 139, 140, 149, 167, 171, 179, 194, 195, 209, 209, 218, 219, 229, 241, 270, 273, 279, 297, 298, 305, 307, 315, 337, 351, 352, 358, 376, 382, 390, 562, 566, 572, 577, 628, 629, 648, 651, 722, 729, 734, 742, 947, 947, 956, 958, 1174, 1192, 1212, 1219, 1328, 1344, 1356, 1440], "q = (0, 1/2, 1/2)": [84, 90, 100, 111, 116, 118, 122, 123, 139, 155, 155, 170, 172, 175, 189, 195, 209, 228, 236, 238, 248, 261, 264, 271, 286, 296, 302, 302, 321, 326, 328, 342, 361, 381, 384, 411, 564, 568, 574, 577, 635, 641, 650, 653, 730, 730, 741, 746, 941, 946, 953, 956, 1176, 1179, 1219, 1233, 1340, 1342, 1375, 1376]}, "dispersion_cm-1": {"(ζ, 0, 0)": {"ζ = 0": [0, 0, 0, 78, 86, 104, 109, 114, 120, 132, 151, 152, 154, 169, 174, 207, 208, 215, 228, 236, 252, 261, 276, 283, 285, 287, 292, 301, 304, 324, 340, 346, 364, 375, 400, 402, 560, 573, 578, 584, 643, 657, 667, 672, 729, 734, 738, 753, 942, 947, 949, 954, 1178, 1194, 1194, 1211, 1330, 1333, 1347, 1353], "ζ = 1/4*": [32, 42, 74, 90, 96, 103, 110, 124, 132, 137, 145, 152, 158, 164, 176, 206, 207, 216, 229, 240, 252, 257, 265, 278, 283, 292, 296, 300, 312, 323, 340, 347, 350, 377, 396, 400, 561, 573, 576, 583, 641, 654, 664, 672, 729, 731, 742, 752, 941, 945, 953, 956, 1180, 1193, 1198, 1209, 1324, 1333, 1355, 1361], "ζ = 1/2": [70, 74, 79, 83, 110, 113, 120, 124, 140, 141, 142, 147, 159, 162, 190, 199, 209, 218, 228, 241, 251, 255, 261, 272, 284, 295, 301, 303, 312, 322, 333, 346, 350, 372, 393, 396, 562, 573, 574, 582, 639, 649, 661, 671, 729, 730, 746, 750, 942, 943, 956, 957, 1184, 1191, 1204, 1204, 1323, 1330, 1366, 1366]}, "(0, ζ, 0)": {"ζ = 0": [0, 0, 0, 78, 86, 98, 109, 113, 120, 126, 150, 151, 154, 168, 174, 200, 207, 223, 228, 236, 246, 252, 275, 276, 285, 286, 300, 301, 324, 325, 340, 346, 366, 375, 394, 400, 560, 573, 579, 584, 643, 657, 667, 671, 729, 734, 735, 745, 941, 947, 949, 954, 1176, 1194, 1194, 1214, 1333, 1336, 1347, 1385], "ζ = 1/4*": [28, 33, 75, 82, 99, 103, 113, 119, 133, 135, 150, 152, 154, 168, 177, 203, 203, 220, 230, 238, 247, 254, 263, 269, 284, 295, 298, 308, 315, 329, 340, 348, 364, 367, 392, 406, 562, 571, 579, 581, 640, 649, 666, 670, 729, 733, 738, 744, 941, 945, 951, 955, 1175, 1197, 1200, 1217, 1330, 1341, 1344, 1387], "ζ = 1/2": [48, 52, 70, 82, 108, 119, 133, 134, 138, 142, 148, 150, 159, 164, 187, 198, 203, 217, 238, 241, 249, 253, 257, 258, 285, 298, 301, 306, 319, 328, 334, 350, 355, 366, 399, 405, 565, 568, 578, 581, 635, 641, 665, 668, 731, 732, 741, 742, 942, 942, 953, 955, 1174, 1200, 1205, 1219, 1330, 1343, 1343, 1390]}, "(0, 0, ζ)": {"ζ = 0": [0, 0, 0, 78, 86, 101, 109, 114, 120, 129, 151, 153, 154, 168, 174, 198, 207, 209, 228, 236, 252, 255, 276, 284, 285, 290, 298, 301, 314, 324, 340, 349, 363, 375, 396, 400, 559, 573, 578, 584, 643, 658, 667, 674, 728, 729, 734, 750, 942, 947, 950, 954, 1177, 1194, 1194, 1203, 1328, 1333, 1347, 1406], "ζ = 1/4*": [28, 39, 75, 90, 96, 101, 114, 117, 127, 134, 144, 155, 167, 173, 177, 198, 205, 209, 232, 236, 257, 261, 272, 278, 286, 289, 295, 303, 316, 325, 336, 350, 362, 368, 384, 410, 561, 571, 577, 582, 644, 656, 663, 665, 727, 728, 736, 749, 943, 947, 949, 955, 1177, 1197, 1198, 1205, 1326, 1333, 1350, 1407], "ζ = 1/2": [42, 70, 71, 87, 102, 112, 126, 130, 134, 141, 148, 150, 178, 178, 187, 195, 203, 206, 236, 237, 261, 267, 268, 271, 282, 289, 297, 307, 314, 326, 339, 350, 354, 359, 382, 415, 562, 569, 577, 580, 644, 652, 657, 661, 726, 728, 739, 748, 946, 946, 948, 956, 1176, 1201, 1202, 1206, 1324, 1335, 1354, 1407]}}, "density_of_states": {"bin_width_cm-1": 100, "percent_of_modes": [6, 20, 18, 15, 1, 7, 7, 7, 0, 7, 0, 4, 3, 6, 1]}, "mean_frequency_cm-1": 499, "mean_frequency_by_element_cm-1": {"Sm": 143, "B": 900, "O": 483}, "debye_temperature_of_the_mean_frequency_K": 957, "widest_gap_cm-1": 213, "branch_groups": [{"branches": 36, "range_cm-1": [0, 428], "kinetic_energy_percent": {"O": 60, "Sm": 33}}, {"branches": 4, "range_cm-1": [559, 584], "kinetic_energy_percent": {"O": 90}}, {"branches": 4, "range_cm-1": [625, 678], "kinetic_energy_percent": {"O": 90}}, {"branches": 4, "range_cm-1": [720, 765], "kinetic_energy_percent": {"B": 74, "O": 26}}, {"branches": 4, "range_cm-1": [939, 960], "kinetic_energy_percent": {"O": 98}}, {"branches": 4, "range_cm-1": [1173, 1243], "kinetic_energy_percent": {"B": 72, "O": 28}}, {"branches": 4, "range_cm-1": [1315, 1462], "kinetic_energy_percent": {"B": 73, "O": 27}}], "zero_point_energy_meV_per_atom": 92.7, "vibrational_free_energy_meV_per_atom": {"50 K": 93, "100 K": 91, "200 K": 83, "298 K": 68, "600 K": -9, "1000 K": -162}, "vibrational_entropy_J_per_K_mol_atoms": {"50 K": 1.2, "100 K": 4.5, "200 K": 11.5, "298 K": 17.4, "600 K": 30.7, "1000 K": 42.2}, "isochoric_heat_capacity_J_per_K_mol_atoms": {"50 K": 2.7, "100 K": 7.3, "200 K": 13.0, "298 K": 16.4, "600 K": 21.3, "1000 K": 23.4}, "isochoric_specific_heat_at_298_K_J_per_g_K": 0.391, "mean_on_site_force_constant_N_per_m": {"Sm": 232, "B": 620, "O": 315}, "rms_displacement_along_one_axis_at_298_K_Å": {"Sm": 0.068, "B": 0.075, "O": 0.091}, "rms_displacement_along_one_axis_at_0_K_Å": {"Sm": 0.031, "B": 0.052, "O": 0.058}, "rms_displacement_by_axis_at_298_K_Å": {"Sm": {"a": 0.066, "b": 0.066, "c": 0.063}, "B": {"a": 0.073, "b": 0.073, "c": 0.071}, "O": {"a": 0.088, "b": 0.085, "c": 0.084}}}, "structure": {"cell": {"a": 6.234, "b": 6.487, "c": 6.492, "alpha": 93.09, "beta": 107.9, "gamma": 107.44}, "sites": [["Sm", "2i", 0.0589, 0.3455, 0.271], ["Sm", "2i", 0.4377, 0.2178, 0.8133], ["B", "2i", 0.0228, 0.7861, 0.2405], ["B", "2i", 0.4906, 0.2712, 0.2763], ["O", "2i", 0.0305, 0.0262, 0.7706], ["O", "2i", 0.0892, 0.3636, 0.6464], ["O", "2i", 0.1499, 0.7169, 0.1281], ["O", "2i", 0.3752, 0.3845, 0.1279], ["O", "2i", 0.3781, 0.8343, 0.7971], ["O", "2i", 0.4541, 0.2662, 0.4708]], "relaxed_in": "r²SCAN", "starting_structure": "a calculated one from the Materials Project"}, "ground_state": {"method": "r²SCAN", "program": "our DFT code", "energy_above_hull_meV_per_atom": 10, "magnetic_order_without_4f_moments": "none"}, "notes_on_the_results": {"notes": ["The zone's boundary is listed only where a wave doubles the cell. The softest mode there has 79% of its kinetic energy on Sm and 18% on O. Sm moves furthest.", "The remaining notes are on the crystal's structure and ground state.", "The crystal lies 10 meV per atom above another structure of this formula, one built by analogy with a form of GdBO₃, in space group C2/c."]}, "run_times": {"this_property": ["Our DFT code, r²SCAN single point, 61 runs (20 atoms, 4×4×4 k-mesh): 19 to 32 s each on 4 vCPUs (AMD EPYC), summing to 25 min.", "Our DFT code, r²SCAN single point, 210 runs (40 atoms, 32 k-points): 15 to 33 s each on 16 vCPUs, summing to 77 min.", "Our DFT code, r²SCAN DFPT permittivity and Born charges with their ground state (20 atoms, 48 k-points): 74 s on 16 vCPUs (AMD EPYC).", "phonopy, phonon spectrum and thermal properties from given force constants (20 atoms): 10 s on 4 vCPUs (AMD EPYC).", "phonopy, phonon density of states from given force constants (20 atoms): 4 s on 4 vCPUs (AMD EPYC).", "phonopy, phonon dispersion from given force constants (20 atoms): 1 s on 4 vCPUs (AMD EPYC).", "Together these used 23 vCPU-hours."]}}